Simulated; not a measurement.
{"title": "H• breaking the C–C dimer bond of (*C)₂(*CH)CH, on diamond(100)-(2×1), with one H on each dimer atom", "sort": "a radical's attack on a dimer bond", "process": "chemical etching, by neutral molecules or atoms in a vacuum, with no ions, light or solvent", "equation": "(*C)₂(*CH)CH + H(g) → (*C)₂CH₂ + *CH•", "notation": "A star marks an atom that is bound to the rest of the solid, a dot a dangling bond, and (g) one molecule or atom in the gas.", "surface": "diamond(100)-(2×1), with one H on each dimer atom.", "molecules": ["H, hydrogen atom"], "series": [{"series": "A radical breaks one of a surface atom's bonds (the etchant: H; the surface: diamond(100)-(2×1), with one H on each dimer atom; the site: 1; the atom's end groups: H; the atom's bonds to the solid: 3; the atom that the radical attacks: the reacting one; the kind of bond: one to the solid)", "what_changes": "the bond", "here": "to *CH (a dimer bond)"}, {"series": "A radical breaks one of a surface atom's bonds (the etchant: H; the atom's end groups: H; the atom's bonds to the solid: 3; the atom that the radical attacks: the reacting one; the kind of bond: one to the solid)", "what_changes": "the surface and its site, and where an atom has unlike bonds the one that breaks", "here": "diamond(100)-(2×1), with one H on each dimer atom; site 1; (*C)₂(*CH)CH; bond to *CH (a dimer bond)"}, {"series": "A radical breaks one of a surface atom's bonds (the etchant: H; the surface: diamond(100)-(2×1), with one H on each dimer atom; the site: 1; the atom's end groups at first: H; the atom that the radical attacks: the reacting one; the kind of bond: one to the solid; the earlier steps' gas: H₂)", "what_changes": "the number of earlier steps on that atom, and where an atom has unlike bonds the one that breaks", "here": "0, (*C)₂(*CH)CH, bond to *CH (a dimer bond)"}], "method": {"slab": "The slab was cut from the bulk crystal, with 8 atomic layers and a back of H-ended dimers. The lowest 3 layers and their H are held. For this record DFT relaxed all but the 64 held atoms of the slab's 160 (C₁₂₈H₃₂), in a periodic cell of 10.06 by 10.06 Å at 90° (1.01 nm²) that is 22.5 Å high.", "dft": "Plane-wave PAW DFT, with a cutoff of 510 eV (around which the plane waves fade out), a 2×2 mesh of k-points shifted from Γ by 0.5 and 0.5 of a step, Gaussian smearing of 0.01 eV and a dipole correction. Each gas is one molecule in a box, at the same cutoff. Structures were converged on r²SCAN+rVV10's own forces, to 0.03 eV/Å unless a doubt says otherwise, by our optimiser, in which a learned potential only chooses the next point. Each energy is then a single point with a search for lower electronic states, magnetic ones included. The values in HSE06-D3(BJ), rev-vdW-DF2, RPBE and ωB97M-V are such single points on r²SCAN+rVV10's structures, and not those methods' own minima or saddles. RPBE has no dispersion term, so can put a state that dispersion binds, as it does a large adsorbed molecule, far too high.", "search": "Paths were searched with the potential PET-MAD (PET-MAD-S 1.6, learned from r²SCAN without spin), with D3(BJ) added. From 1 choice of reacting atoms it relaxed 80 poses with the bonds half made, tried to climb from 0 of them to saddles, and drove the bonds from 26 other starts, and found 0 paths. One of the lowest paths was then tried in DFT. Each saddle has a negative curvature in DFT, and was followed down on both sides. A lower path, or another reaction altogether, may exist. Any barrier between the gas and the path's start wasn't searched for in DFT. Beside those counts, a second search from 20 new starts, with another learned potential, offered DFT one further path. The path that is given came from it. Paths that begin after some other reaction were refused. The lowest product was also sought by a second search, from new starts. Products with no other broken bond were also sought from every side of the bond. In a further try DFT led the etchant to the bond along 5 open lines, which PET-MAD had helped to choose. On a line, one of the etchant's atoms was held near points 0.2 Å apart while the rest relaxed roughly, and was then let go. Saddles were sought freely from the humps of any line that ended as asked. Of 5 starts, 2 gave the step's new bonds with no other change, and 3 took the etchant to another atom or bond. That gave no sound path that is over 0.1 eV lower.", "clusters": "A value “on a cluster” is the slab's in ωB97M-V, plus the named method's less ωB97M-V's on C9H15, which is cut from each structure around the reacting atoms, with H on its 12 cut bonds. A gas is its own cluster. Those runs are the DFT code's, all-electron and scalar-relativistic, with the functionals in x2c-TZVPPall with added diffuse functions, and with no counterpoise correction. CCSD(T) is on restricted Hartree–Fock orbitals, with a frozen core and frozen natural orbitals, in x2c-TZVPPall, and MP2 adds the step to x2c-QZVPPall with diffuse functions, without extrapolating. Whatever the cluster leaves out, such as most of a molecule's binding by dispersion, stays the hybrid's. As a test of the cut, the change from r²SCAN+rVV10 to ωB97M-V in the barrier differs by 0.01 eV between cluster and slab, or 1% of that value.", "zero_point_terms": "They are harmonic, from the vibrations of 9 atoms at and around the reacting bonds, with all the others held.", "warnings": "The optimiser's points go through the program's interface for dynamics, which can warn of a trajectory's energy whenever the search jumps to an unrelated structure. A real change of electronic state at a given structure shows against its single point, and is then listed as a doubt."}, "known_errors": ["For five abstractions of H from silanes and germane by H or Br atoms in the gas, whose measured activation energies are 0.03 to 0.22 eV, r²SCAN+rVV10 and HSE06-D3(BJ) gave no barrier, and CCSD(T) on r²SCAN+rVV10's paths was 67% too low, so all missed our mark. The highest step of one atom's removal didn't predict the measured activation energies of eight whole etches of Si and SiO₂, and missed our mark. Three of those, all by halogens or their atoms, had a stage for which no path to a stable product was found, and the other five were off by 0.8 eV on average (about 80%).", "In a random 44 steps with a whole barrier, a harder search from another seed moved that by a mean 0.04 eV (3%), and lowered no highest saddle by over 0.05 eV, but in two it found only a barrier 0.3 or 0.5 eV (5 or 48%) higher. Of eight with a partial or stray path, it lowered one by 1.05 eV (75% of those barriers' mean). Of 11 with no barrier, it gave a saddle in one. ", "Energies are electronic ones, extrapolated to no smearing, with no zero-point, thermal or entropy terms and no spin–orbit coupling. They hold for this slab and coverage, and the slab's size wasn't varied for this case.", "A radical's barrier depends on the side from which it comes, and even a harder search can miss the best side. "], "doubts": ["Semilocal DFT spreads an unpaired electron too widely, which usually lowers a radical's barriers, and can remove them."], "reacting_bonds": {"mechanism_searched": "The radical binds to the reacting C atom, and the bond parts. An attack on the bond's other atom is another step.", "site_and_mechanism": "directly", "bonds_to_form": ["C113–H161"], "bonds_to_break": ["C113–C116"]}, "outcome": "One saddle was found on the path.", "values": [{"quantity": "barrier", "definition": "The energy of the saddle less that of the path's start. That minimum lies above the reactants apart in ωB97M-V, so there the rise from the gas is larger.", "eV": {"r²SCAN+rVV10": 1.45, "CCSD(T) on a cluster": 1.68, "HSE06-D3(BJ)": 1.61, "rev-vdW-DF2": 1.38, "RPBE": 1.52, "ωB97M-V": 1.67}, "agreement": "The slab's 4 methods with dispersion span 0.29 eV, or 20% of r²SCAN+rVV10's value.", "zero_point_term_to_add_eV": {"r²SCAN+rVV10": 0.03}}, {"quantity": "saddle's energy from the gas", "definition": "The energy of the saddle less that of the reactants apart. It's negative where the saddle lies below the gas's level.", "eV": {"r²SCAN+rVV10": 1.36, "CCSD(T) on a cluster": 1.7, "HSE06-D3(BJ)": 1.61, "rev-vdW-DF2": 1.28, "RPBE": 1.6, "ωB97M-V": 1.74}, "agreement": "The slab's 4 methods with dispersion agree on the sign, and span 0.46 eV, or 34% of r²SCAN+rVV10's value. RPBE, without dispersion, has the same sign as r²SCAN+rVV10.", "zero_point_term_to_add_eV": {"r²SCAN+rVV10": 0.03}}, {"quantity": "reverse barrier", "definition": "The energy of the saddle less that of the path's end.", "eV": {"r²SCAN+rVV10": 2.21, "CCSD(T) on a cluster": 2.29, "HSE06-D3(BJ)": 2.26, "rev-vdW-DF2": 1.99, "RPBE": 2.0, "ωB97M-V": 2.34}, "agreement": "The slab's 4 methods with dispersion span 0.35 eV, or 16% of r²SCAN+rVV10's value.", "zero_point_term_to_add_eV": {"r²SCAN+rVV10": -0.22}}, {"quantity": "largest rise", "definition": "Each method's own largest rise from one state to a later one, between the reactants and the products, among the states that it calculated. In r²SCAN+rVV10 it's from the path's start to the saddle.", "eV": {"r²SCAN+rVV10": 1.45, "CCSD(T) on a cluster": 1.7, "HSE06-D3(BJ)": 1.61, "rev-vdW-DF2": 1.38, "RPBE": 1.6, "ωB97M-V": 1.74}, "agreement": "The slab's 4 methods with dispersion span 0.36 eV, or 25% of r²SCAN+rVV10's value.", "zero_point_term_to_add_eV": {"r²SCAN+rVV10": 0.03}}, {"quantity": "adsorption energy", "definition": "The energy of the path's start less that of the reactants apart. It's negative where the gas binds, before it reacts. Only places near the reacting sites were searched.", "eV": {"r²SCAN+rVV10": -0.09, "CCSD(T) on a cluster": 0.02, "HSE06-D3(BJ)": 0.0, "rev-vdW-DF2": -0.1, "RPBE": 0.08, "ωB97M-V": 0.06}, "agreement": "The slab's 4 methods with dispersion disagree on the sign, and span 0.16 eV. RPBE, without dispersion, has the opposite sign to r²SCAN+rVV10.", "zero_point_term_to_add_eV": {"r²SCAN+rVV10": 0.01}}, {"quantity": "reaction energy", "definition": "The energy of the path's end less that of the reactants apart. It's negative where the step releases energy. The product is the minimum in which this path ends, and may not be the lowest.", "eV": {"r²SCAN+rVV10": -0.85, "CCSD(T) on a cluster": -0.59, "HSE06-D3(BJ)": -0.65, "rev-vdW-DF2": -0.72, "RPBE": -0.4, "ωB97M-V": -0.6}, "agreement": "The slab's 4 methods with dispersion agree on the sign, and span 0.25 eV, or 29% of r²SCAN+rVV10's value. RPBE, without dispersion, has the same sign as r²SCAN+rVV10.", "zero_point_term_to_add_eV": {"r²SCAN+rVV10": 0.26}}], "rate_constants": {"about": "log₁₀ of rates in s⁻¹ over one saddle at one site, by harmonic transition-state theory. Each takes its method's energies, and r²SCAN+rVV10's quantum vibrations of the atoms that the zero-point terms cover, with those under 50 cm⁻¹ raised to that. The spread is that of the methods with dispersion. It isn't the whole error, since tunnelling, other paths, anharmonic motion and the other atoms' entropy are left out. None is given where a barrier is too low for the theory, or from a molecule that the method binds by under 3kT. They haven't been checked against measurements, and aren't rates of growth or etching.", "tables": [{"of": "From the gas over the saddle. It's for a free site and an ideal gas at 1 Torr, and holds while adsorbed molecules mostly desorb again. None is given where they would mostly fill the site.", "rates": [{"celsius": 25, "log10_per_second": {"r²SCAN+rVV10": -17.9, "CCSD(T) on a cluster": -23.7, "HSE06-D3(BJ)": -22.2, "rev-vdW-DF2": -16.6, "RPBE": -22.1, "ωB97M-V": -24.4}, "spread_in_decades": 7.8}, {"celsius": 250, "log10_per_second": {"r²SCAN+rVV10": -7.9, "CCSD(T) on a cluster": -11.2, "HSE06-D3(BJ)": -10.4, "rev-vdW-DF2": -7.2, "RPBE": -10.3, "ωB97M-V": -11.6}, "spread_in_decades": 4.4}, {"celsius": 600, "log10_per_second": {"r²SCAN+rVV10": -2.6, "CCSD(T) on a cluster": -4.5, "HSE06-D3(BJ)": -4.0, "rev-vdW-DF2": -2.1, "RPBE": -4.0, "ωB97M-V": -4.8}, "spread_in_decades": 2.7}]}, {"of": "From the path's start over the saddle. The molecule can desorb instead, so this doesn't rank gases by how readily they react.", "rates": [{"celsius": 25, "log10_per_second": {"r²SCAN+rVV10": -13.0, "CCSD(T) on a cluster": null, "HSE06-D3(BJ)": null, "rev-vdW-DF2": -11.9, "RPBE": null, "ωB97M-V": null}}]}, {"of": "Backwards from the path's end over the saddle.", "rates": [{"celsius": 25, "log10_per_second": {"r²SCAN+rVV10": -20.7, "CCSD(T) on a cluster": -22.0, "HSE06-D3(BJ)": -21.5, "rev-vdW-DF2": -17.0, "RPBE": -17.1, "ωB97M-V": -22.9}, "spread_in_decades": 5.9}, {"celsius": 250, "log10_per_second": {"r²SCAN+rVV10": -6.0, "CCSD(T) on a cluster": -6.7, "HSE06-D3(BJ)": -6.4, "rev-vdW-DF2": -3.8, "RPBE": -3.9, "ωB97M-V": -7.2}, "spread_in_decades": 3.4}, {"celsius": 600, "log10_per_second": {"r²SCAN+rVV10": 2.0, "CCSD(T) on a cluster": 1.5, "HSE06-D3(BJ)": 1.7, "rev-vdW-DF2": 3.3, "RPBE": 3.2, "ωB97M-V": 1.2}, "spread_in_decades": 2.1}]}]}, "notes": ["A separate search over sites and conformers found no product of this equation alone that lies more than 0.05 eV below this path's.", "ωB97M-V's values, and those on a cluster that build on them, are less sure, since the program warned of the path's start (unconfirmed state)."], "states": {"about": "All of these are r²SCAN+rVV10's, unless a key names another method. An atom's number is its place in the cell, and a bonded neighbour is any atom within about 1.3 times the sum of the covalent radii, which at a saddle can be a mere contact. Energies count from the surface before the step, with any arriving gas far away. An imaginary wavenumber is from DFT's curvature along a direction that the optimiser's model gave, so its size is a lower limit. Stiff vibrations are the harmonic ones above 1300 cm⁻¹, of the atoms around the reacting bonds alone. Atoms' moments are Hirshfeld's. A slab's gap and edges are those of the whole thin slab at its k-points, surface states and underside included, so they aren't the material's own. Those points omit Γ, so they can overstate even the slab's gap, and serve only to compare states. The dipole is the whole cell's, and is positive where its positive end is on top.", "in_order": [{"state": "the surface before the step", "is": "a minimum", "lengths_Å": {"C113–C116": 1.62}, "stiff_vibrations_per_cm": [3017, 3034], "bonded_neighbours_Å": {"C113": "H145 1.09, C98 1.54, C102 1.54, C116 1.62", "C116": "H148 1.09, C97 1.54, C101 1.54, C113 1.62"}, "bader_charges_e": {"C113": 0.01, "C116": 0.01}, "gap_eV": {"r²SCAN+rVV10": 4.38, "HSE06-D3(BJ)": 4.72}, "band_edges_from_the_vacuum_eV": {"r²SCAN+rVV10": {"highest_filled": -4.65, "lowest_empty": -0.27}, "HSE06-D3(BJ)": {"highest_filled": -5.1, "lowest_empty": -0.39}}, "dipole_e_Å": 0.0}, {"state": "the arriving gas", "is": "an atom of H", "bonded_neighbours_Å": {"H161": "none"}, "bader_charges_e": {"H161": 0.0}, "moments_muB": {"molecule": 1.0, "H161": 1.0}}, {"state": "the path's start", "is": "a minimum", "energy_eV": -0.09, "lengths_Å": {"C113–H161": 2.84, "C113–C116": 1.62}, "stiff_vibrations_per_cm": [2829, 3029], "bonded_neighbours_Å": {"C113": "H145 1.11, C102 1.54, C98 1.54, C116 1.62", "C116": "H148 1.09, C101 1.54, C97 1.54, C113 1.62", "H161": "none"}, "bader_charges_e": {"C113": 0.0, "C116": 0.01, "H161": -0.03}, "moments_muB": {"cell": 1.0, "H161": 0.81}, "gap_eV": {"r²SCAN+rVV10": 1.73, "HSE06-D3(BJ)": 2.97}, "dipole_e_Å": -0.07}, {"state": "the saddle", "is": "a saddle", "energy_eV": 1.36, "lengths_Å": {"C113–H161": 1.58, "C113–C116": 2.02}, "angles_deg": {"C116–C113–H161": 73}, "imaginary_wavenumber_per_cm": 1526, "stiff_vibrations_per_cm": [1328, 1418, 2961, 3079], "bonded_neighbours_Å": {"C113": "H145 1.10, C102 1.52, C98 1.53", "C116": "H148 1.09, C97 1.50, C101 1.50", "H161": "none"}, "bader_charges_e": {"C113": -0.08, "C116": -0.03, "H161": -0.08}, "moments_muB": {"cell": 1.0, "H161": 0.45, "C116": 0.27}, "gap_eV": {"r²SCAN+rVV10": 2.24, "HSE06-D3(BJ)": 2.75}, "dipole_e_Å": -0.18}, {"state": "the path's end", "is": "a minimum", "energy_eV": -0.85, "lengths_Å": {"C113–H161": 1.09, "C113–C116": 2.57}, "stiff_vibrations_per_cm": [1319, 1335, 1471, 3039, 3148, 3149], "bonded_neighbours_Å": {"C113": "H145 1.08, H161 1.09, C98 1.53, C102 1.53", "C116": "H148 1.08, C101 1.48, C97 1.48", "H161": "C113 1.09"}, "bader_charges_e": {"C113": 0.01, "C116": -0.08, "H161": 0.01}, "moments_muB": {"cell": 1.0, "C116": 0.58}, "gap_eV": {"r²SCAN+rVV10": 2.5, "HSE06-D3(BJ)": 3.24}, "dipole_e_Å": 0.01}]}, "structures": {"about": "Positions in Å of the reacting groups and the atoms that hold them, with the vacuum along +z. The minima and saddles are r²SCAN+rVV10's. The slab is periodic in its plane, so two bonded atoms may be printed a cell apart.", "the path's start": "C97 6.29 6.40 12.29; C98 6.29 8.74 12.31; C101 8.80 6.40 12.29; C102 8.80 8.74 12.31; C113 7.55 8.37 13.11; C116 7.55 6.75 13.10; H145 7.55 8.80 14.13; H148 7.55 6.31 14.10; H161 8.03 9.58 15.64", "the saddle": "C97 6.29 6.39 12.29; C98 6.29 8.74 12.32; C101 8.80 6.39 12.30; C102 8.81 8.75 12.32; C113 7.55 8.59 13.17; C116 7.54 6.58 13.09; H145 7.52 9.44 13.87; H148 7.54 6.19 14.11; H161 7.76 8.06 14.64", "the path's end": "C97 6.29 6.35 12.31; C98 6.29 8.78 12.33; C101 8.80 6.35 12.31; C102 8.80 8.78 12.33; C113 7.55 8.83 13.21; C116 7.55 6.26 13.10; H145 7.55 9.73 13.81; H148 7.55 5.94 14.14; H161 7.55 8.02 13.93"}, "run_times": ["search for the step's paths with the learned potential PET-MAD and D3(BJ) (161 atoms): 4,291 s on 16 vCPUs (Intel Xeon).", "starts for a second search with the learned potential PET-MAD and D3(BJ) (161 atoms): 351 s on 8 vCPUs (AMD EPYC).", "searches for saddles and their ends with a learned potential, and not DFT (161 atoms): 29 s on one shared H100.", "single points on a second search's paths with the learned potential PET-MAD and D3(BJ) (161 atoms): 50 s on 4 vCPUs (Intel Xeon).", "r²SCAN+rVV10 relaxation, with the learned potential PET-MAD choosing the steps, 7 runs (160 to 161 atoms): 66 to 687 s each on 16 vCPUs (AMD EPYC, Intel Xeon).", "r²SCAN+rVV10 single point, with a search for lower electronic states, 10 runs (160 to 161 atoms): 137 to 359 s each on 16 vCPUs (AMD EPYC, AMD EPYC 9755, Intel Xeon, Intel Xeon 6975P-C, Intel Xeon Platinum 8488C).", "r²SCAN+rVV10 relaxation of a molecule in the DFT code, with the learned potential PET-MAD choosing the steps (1 atoms): 36 s on 8 vCPUs (AMD EPYC).", "r²SCAN+rVV10 single point of a molecule in the DFT code, with a search for lower electronic states (1 atoms): 39 s on 8 vCPUs (AMD EPYC).", "r²SCAN+rVV10 search for saddles and their ends in the DFT code, with the learned potential PET-MAD choosing the steps (161 atoms): 2,220 s on 16 vCPUs (Intel Xeon).", "search for the lowest product with the learned potential PET-MAD and D3(BJ) (161 atoms): 419 s on 16 vCPUs (Intel Xeon).", "first guesses at the step's saddles with the learned potential PET-MAD and D3(BJ) (161 atoms): 410 s on 16 vCPUs (AMD EPYC).", "relaxations with a learned potential, and not DFT (161 atoms): 25 s on one shared H100.", "checks of the proposed structures with the learned potential PET-MAD and D3(BJ) (161 atoms): 26 s on 8 vCPUs (AMD EPYC).", "rev-vdW-DF2 single point of a molecule in the DFT code, with a search for lower electronic states (1 atoms): 11 s on 8 vCPUs (AMD EPYC).", "RPBE single point of a molecule in the DFT code, with a search for lower electronic states (1 atoms): 8 s on 8 vCPUs (AMD EPYC).", "HSE06-D3(BJ) single point of a molecule in the DFT code, with a search for lower electronic states (1 atoms): 8 s on 8 vCPUs (AMD EPYC).", "ωB97M-V single point of a molecule in the DFT code, with a search for lower electronic states (1 atoms): 20 s on 8 vCPUs (AMD EPYC).", "rev-vdW-DF2 single point, with a search for lower electronic states (160 atoms): 70 s on 16 vCPUs (Intel Xeon).", "RPBE single point, with a search for lower electronic states (160 atoms): 78 s on 16 vCPUs (Intel Xeon).", "HSE06-D3(BJ) single point, with a search for lower electronic states (160 atoms): 19 s on one H100.", "ωB97M-V single point, with a search for lower electronic states (160 atoms): 32 s on one H100.", "rev-vdW-DF2 single points on 3 structures in the DFT code, with a search for lower electronic states (161 atoms): 449 s on 16 vCPUs (Intel Xeon).", "RPBE single points on 3 structures in the DFT code, with a search for lower electronic states (161 atoms): 259 s on 16 vCPUs (AMD EPYC).", "HSE06-D3(BJ) single points on 3 structures in the DFT code, with a search for lower electronic states (161 atoms): 45 s on one H100.", "ωB97M-V single points on 3 structures in the DFT code, with a search for lower electronic states (161 atoms): 723 s on one H100.", "r²SCAN+rVV10 force constants by finite differences in the DFT code, 4 runs (160 to 161 atoms): 828 to 2,403 s each on 16 vCPUs (AMD EPYC, Intel Xeon).", "r²SCAN+rVV10 force constants by finite differences in the DFT code (1 atoms): 29 s on 8 vCPUs (AMD EPYC).", "search for open lines to the bond with the learned potential PET-MAD and D3(BJ) (161 atoms): 429 s on 16 vCPUs (Intel Xeon).", "r²SCAN+rVV10 search for a direct attack in the DFT code, with the learned potential PET-MAD choosing the steps, 5 runs (161 atoms): 550 to 2,052 s each on 16 vCPUs (Intel Xeon).", "search for an intact product with the learned potential PET-MAD and D3(BJ) (161 atoms): 779 s on 16 vCPUs (AMD EPYC).", "single points of a molecule or a capped cluster in HSE06-D3(BJ), ωB97M-V, r²SCAN+rVV10, in a triple-zeta basis, in the DFT code, 5 runs (1 to 24 atoms): 4 to 76 s each on 8 vCPUs (AMD EPYC, Intel Xeon).", "CCSD(T) of a molecule or a capped cluster in a triple-zeta basis, with MP2 in a quadruple-zeta one, in the DFT code, 4 runs (23 to 24 atoms): 213 to 3,197 s each on 16 vCPUs (Intel Xeon).", "CCSD(T) of a molecule or a capped cluster in a triple-zeta basis, with MP2 in a quadruple-zeta one, in the DFT code (1 atoms): 3 s on 8 vCPUs (AMD EPYC)."]}